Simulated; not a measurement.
{"formula": "C15H12N2O4", "space_group": "P-1", "property": "electric field gradients and quadrupole couplings", "method": {"name": "r²SCAN+rVV10", "program": "dft", "known_error": "In our tests on 74 crystals, 83 quadrupole couplings of various elements lay typically 10% from the measured ones, and within 25% four times in five, though small ones can be far off."}, "notes": ["The gradients are for atoms at rest. Vzz is the tensor's principal value of largest size. A coupling is the size of eQVzz/h, for the isotope's tabulated quadrupole moment Q (Stone, IAEA, INDC(NDS)-0833, 2021). A site's number counts its element's sites in the structure's order.", "Our tests had no ²H, and no ¹⁴N in a molecule. Where water or a CH₃, NH₃ or NH₄ group turns, a measured coupling is an average, and can be far smaller."], "caution": "The crystal's structure or ground state is in some doubt; see the notes after the results.", "structure": {"cell": {"a": 6.064, "b": 9.626, "c": 11.602, "alpha": 77.34, "beta": 73.21, "gamma": 79.47}, "sites": [["C", "2i", -0.0111, 0.1957, 0.4205], ["C", "2i", 0.0231, 0.9605, 0.8413], ["C", "2i", 0.0777, 0.0606, 0.2598], ["C", "2i", 0.1113, 0.6502, 0.4299], ["C", "2i", 0.0923, 0.2931, 0.6055], ["C", "2i", 0.1648, 0.699, 0.5212], ["C", "2i", 0.1639, 0.3967, 0.1108], ["C", "2i", 0.1943, 0.1387, 0.454], ["C", "2i", 0.2015, 0.5342, 0.1122], ["C", "2i", 0.2434, 0.1878, 0.5471], ["C", "2i", 0.2744, 0.1273, 0.15], ["C", "2i", 0.3108, 0.277, 0.1489], ["C", "2i", 0.3895, 0.5497, 0.1517], ["C", "2i", 0.4658, 0.5678, 0.8058], ["C", "2i", 0.4934, 0.2964, 0.1925], ["H", "2i", 0.0203, 0.3813, 0.079], ["H", "2i", 0.0898, 0.6287, 0.0833], ["H", "2i", 0.1366, 0.9613, 0.3153], ["H", "2i", 0.1334, 0.3298, 0.6778], ["H", "2i", 0.2281, 0.5651, 0.388], ["H", "2i", 0.1881, 0.1006, 0.9784], ["H", "2i", 0.3232, 0.6563, 0.5493], ["H", "2i", 0.3159, 0.0581, 0.4083], ["H", "2i", 0.3237, 0.5515, 0.7734], ["H", "2i", 0.4014, 0.1427, 0.5748], ["H", "2i", 0.3966, 0.7964, 0.7746], ["H", "2i", 0.4387, 0.0563, 0.1405], ["O", "2i", 0.0775, 0.8437, 0.6698], ["O", "2i", 0.1861, 0.0177, 0.8411], ["O", "2i", 0.3157, 0.7964, 0.1058], ["O", "2i", 0.3899, 0.2955, 0.8202], ["N", "2i", 0.1381, 0.1088, 0.0691], ["N", "2i", 0.441, 0.6932, 0.146]], "relaxed_in": "r²SCAN+rVV10", "starting_structure": "a measured one from the Crystallography Open Database"}, "values": {"sites": {"C1": {"Vzz_1e21_V_per_m2": -3.7, "asymmetry": 0.31}, "C2": {"Vzz_1e21_V_per_m2": 3.47, "asymmetry": 0.33}, "C3": {"Vzz_1e21_V_per_m2": 3.41, "asymmetry": 0.6}, "C4": {"Vzz_1e21_V_per_m2": 3.06, "asymmetry": 0.13}, "C5": {"Vzz_1e21_V_per_m2": 2.59, "asymmetry": 0.05}, "C6": {"Vzz_1e21_V_per_m2": 2.08, "asymmetry": 0.38}, "C7": {"Vzz_1e21_V_per_m2": 2.8, "asymmetry": 0.04}, "C8": {"Vzz_1e21_V_per_m2": 1.82, "asymmetry": 0.33}, "C9": {"Vzz_1e21_V_per_m2": 3.3, "asymmetry": 0.21}, "C10": {"Vzz_1e21_V_per_m2": 3.02, "asymmetry": 0.16}, "C11": {"Vzz_1e21_V_per_m2": 2.6, "asymmetry": 0.67}, "C12": {"Vzz_1e21_V_per_m2": 3.35, "asymmetry": 0.23}, "C13": {"Vzz_1e21_V_per_m2": -3.0, "asymmetry": 0.71}, "C14": {"Vzz_1e21_V_per_m2": 3.18, "asymmetry": 0.26}, "C15": {"Vzz_1e21_V_per_m2": 3.16, "asymmetry": 0.13}, "H1": {"Vzz_1e21_V_per_m2": 2.89, "asymmetry": 0.05, "isotope": "2H", "quadrupole_coupling_size_MHz": 0.199, "highest_NQR_line_MHz": 0.152}, "H2": {"Vzz_1e21_V_per_m2": 2.84, "asymmetry": 0.04, "isotope": "2H", "quadrupole_coupling_size_MHz": 0.196, "highest_NQR_line_MHz": 0.149}, "H3": {"Vzz_1e21_V_per_m2": 2.64, "asymmetry": 0.06, "isotope": "2H", "quadrupole_coupling_size_MHz": 0.183, "highest_NQR_line_MHz": 0.14}, "H4": {"Vzz_1e21_V_per_m2": 2.89, "asymmetry": 0.07, "isotope": "2H", "quadrupole_coupling_size_MHz": 0.2, "highest_NQR_line_MHz": 0.153}, "H5": {"Vzz_1e21_V_per_m2": 2.9, "asymmetry": 0.05, "isotope": "2H", "quadrupole_coupling_size_MHz": 0.2, "highest_NQR_line_MHz": 0.153}, "H6": {"Vzz_1e21_V_per_m2": 3.08, "asymmetry": 0.14, "isotope": "2H", "quadrupole_coupling_size_MHz": 0.213, "highest_NQR_line_MHz": 0.167}, "H7": {"Vzz_1e21_V_per_m2": 2.9, "asymmetry": 0.07, "isotope": "2H", "quadrupole_coupling_size_MHz": 0.2, "highest_NQR_line_MHz": 0.154}, "H8": {"Vzz_1e21_V_per_m2": 2.93, "asymmetry": 0.09, "isotope": "2H", "quadrupole_coupling_size_MHz": 0.202, "highest_NQR_line_MHz": 0.156}, "H9": {"Vzz_1e21_V_per_m2": 2.87, "asymmetry": 0.03, "isotope": "2H", "quadrupole_coupling_size_MHz": 0.198, "highest_NQR_line_MHz": 0.15}, "H10": {"Vzz_1e21_V_per_m2": 2.92, "asymmetry": 0.06, "isotope": "2H", "quadrupole_coupling_size_MHz": 0.202, "highest_NQR_line_MHz": 0.154}, "H11": {"Vzz_1e21_V_per_m2": 2.85, "asymmetry": 0.05, "isotope": "2H", "quadrupole_coupling_size_MHz": 0.197, "highest_NQR_line_MHz": 0.15}, "H12": {"Vzz_1e21_V_per_m2": 2.58, "asymmetry": 0.05, "isotope": "2H", "quadrupole_coupling_size_MHz": 0.178, "highest_NQR_line_MHz": 0.136}, "O1": {"Vzz_1e21_V_per_m2": 17.6, "asymmetry": 0.72, "isotope": "17O", "quadrupole_coupling_size_MHz": 10.9, "highest_NQR_line_MHz": 3.03}, "O2": {"Vzz_1e21_V_per_m2": -12.8, "asymmetry": 0.26, "isotope": "17O", "quadrupole_coupling_size_MHz": 7.93, "highest_NQR_line_MHz": 2.35}, "O3": {"Vzz_1e21_V_per_m2": -22.2, "asymmetry": 0.66, "isotope": "17O", "quadrupole_coupling_size_MHz": 13.7, "highest_NQR_line_MHz": 3.85}, "O4": {"Vzz_1e21_V_per_m2": -22.3, "asymmetry": 0.66, "isotope": "17O", "quadrupole_coupling_size_MHz": 13.8, "highest_NQR_line_MHz": 3.86}, "N1": {"Vzz_1e21_V_per_m2": -6.88, "asymmetry": 0.38, "Vzz_axis": "at 80° to the line to its nearest atom, an H", "isotope": "14N", "quadrupole_coupling_size_MHz": 3.4, "highest_NQR_line_MHz": 2.87}, "N2": {"Vzz_1e21_V_per_m2": -2.45, "asymmetry": 0.03, "Vzz_axis": "at 62° to its shortest bond (to O)", "isotope": "14N", "quadrupole_coupling_size_MHz": 1.21, "highest_NQR_line_MHz": 0.915}}}, "ground_state": {"method": "r²SCAN+rVV10", "program": "dft", "energy_above_hull_meV_per_atom": 345, "magnetic_order": "none"}, "notes_on_the_results": {"notes": ["By Löwdin's projections, N1's p orbital along the axis of Vzz holds 1.58 electrons, and the two across it 1.23 each on average; N2's p orbital along the axis of Vzz holds 1.13 electrons, and the two across it 1.06 each on average. These counts move charge from anions to cations, so they compare only between sites with like neighbours, and to about 0.03 electron. In our tests such counts followed large changes of a gradient, but not always those of about 10%.", "The remaining notes are on the crystal's structure and ground state.", "Its volume ends 8% smaller than in the measured structure from which it began. The calculation leaves out thermal and zero-point expansion.", "In our tests on crystals of molecules, so narrow a gap in r²SCAN+rVV10 was typically 25 to 40% narrower than HSE06's, which may itself be too narrow."]}, "run_times": {"this_property": ["r²SCAN+rVV10 single point with electric field gradients (66 atoms, 72 k-points): 33 s on 16 vCPUs (AMD EPYC).", "r²SCAN+rVV10 single point (66 atoms, 72 k-points): 41 s on 16 vCPUs (AMD EPYC).", "Together these used 20 vCPU-minutes."]}}